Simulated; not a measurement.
{"formula": "Eu2NI", "space_group": "R-3m", "property": "magnetic ground state among collinear orders", "method": {"name": "r²SCAN+rVV10", "program": "dft", "known_error": "On compounds whose moments are Eu's in our tests, it told rightly whether a magnet has a net moment or is an antiferromagnet in 40 of 65, gave a net moment to 25 of the 51 antiferromagnets, and gave moments to all 6 that have no magnetic order. Its competing phases and elements may have used any of our builds. Put on one zero, their energies agreed within 0.13 meV per atom in nine of ten, but about one magnetic run in fifty ended in another state."}, "notes": ["The moments are spins alone, and a site's is that within a sphere whose radius is about 0.4 of its atom's shortest bond.", "The values with spin–orbit coupling rest on a further run, with no atom moved and the spins started along c. All the others leave it out.", "The polarisation is averaged over about 0.1 eV.", "r²SCAN can make the volume of a compound of divalent Eu 5% too small."], "caution": "Some of these results are doubtful; see the notes after them.", "values": {"magnetic_order": "ferromagnetic", "kind_of_order_is_decided_in_this_method": false, "net_moment_μB_per_formula_unit": 14.0, "magnetisation_T": 1.68, "site_moments_μB": {"Eu": 6.67, "N": -0.23}, "spin_polarisation_at_fermi_level_percent": 100, "whole_band_gap_of_the_insulating_spin_eV": 2.44, "with_spin_orbit": {"sizes_of_spin_moments_μB": {"Eu": 6.63, "N": 0.23}, "net_spin_moment_μB_per_formula_unit": 13.96}, "without_it_on_the_same_k_points": {"sizes_of_spin_moments_μB": {"Eu": 6.67, "N": 0.23}, "net_spin_moment_μB_per_formula_unit": 14.0}, "list_of_orders": [{"order": "parallel spins", "energy_meV_per_magnetic_atom": 0}, {"order": "spins opposed in none of the Eu–Eu pairs at 3.41 Å, none at 5.14 Å, all at 5.45 Å and all of the bridged Eu–Eu pairs at 6.67 Å", "energy_meV_per_magnetic_atom": 2.3}, {"order": "spins opposed in 1/6 of the Eu–Eu pairs at 3.41 Å, half at 5.14 Å, 1/6 at 5.45 Å and half of the bridged Eu–Eu pairs at 6.67 Å", "energy_meV_per_magnetic_atom": 33}, {"order": "spins opposed in all of the Eu–Eu pairs at 3.41 Å, all at 5.14 Å, all at 5.45 Å and all of the bridged Eu–Eu pairs at 6.67 Å", "energy_meV_per_magnetic_atom": 55}]}, "structure": {"cell": {"a": 3.851, "c": 22.672}, "sites": [["Eu", "6c", 0, 0, 0.2763], ["N", "3a", 0, 0, 0], ["I", "3b", 0, 0, 0.5]], "relaxed_in": "r²SCAN+rVV10", "starting_structure": "a calculated one, made by putting other elements into a structure from the Materials Project or the Crystallography Open Database and relaxing it with the learned potential PET-OMat"}, "ground_state": {"method": "r²SCAN+rVV10", "program": "dft", "energy_above_hull_meV_per_atom": 5}, "notes_on_the_results": {"notes": ["By their coarse meshes of k-points, the list's energies can be several meV off.", "The crystal lies 5 meV per atom above another structure of this formula, one built by analogy with a form of Ca₂NI, in space group P6_3/mmc.", "The magnetic order is undecided, since the lowest states are too close to rank with confidence. One of them has opposed spins and no net moment, and the values are for another. The pairs that N or I bridges at over 140° are Eu–N–Eu at 5.14 Å (180°); and Eu–I–Eu at 6.67 Å (180°).", "This is the lowest state found from 13 collinear starts. The list's distances and energies, per Eu, are from rougher runs with fewer k-points, on the structure relaxed from parallel spins. With the full k-points, and relaxed only where that promised a gain, the best other state lies 2.3 meV per Eu higher. The list leaves out further states, from +55 up.", "It is a half-metal, with its gap in the minority spin. r²SCAN puts europium's filled 4f states too high, which often closes a gap, and then makes its magnetic order and spin polarisation unreliable. In that functional the crystal's electrons nearly fill whole bands, so the real one may well be a semiconductor.", "Spin–orbit coupling takes the ground state's density of states at the Fermi level from 0.60 to 0.97 per eV per atom. So large a change may come from a sharp peak, and is then unreliable.", "r²SCAN+rVV10 can choose the wrong magnetic order in a metal."]}}